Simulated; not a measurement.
{"material": "Pb(111) on YF₃(010) (β-YF₃ structure)", "family": "metal films on oxides and halides", "design": {"metal": "Pb(111)", "substrate": "YF3(010)"}, "interface": "Pb(111) on YF₃(010) (β-YF₃ structure)", "metal_structure": "fcc", "model": "A clean film on a clean face, at 0 K. It is strained to a common cell with at least six of its atoms to a layer, and never to a smaller one or a multiple of that, even where the two lattices match, so it usually meets the face at many different sites. The work of adhesion is the work to part them, or twice the metal's surface energy if that is less. The contact angle follows from it by the Young–Dupré equation.", "method": "r²SCAN+rVV10 with PAW, in the DFT code. The learned potential PET-MAD searched for the face's reconstruction and the film's placing, and DFT relaxed the lowest that it found, with the ceramic's lower half held and the film's outer layers rigid. There is no dipole correction. Each material's crystal, the ceramic's surface energy and the metal's were calculated once beforehand, and aren't among this design's timed runs. The crystals are from the DFT code, and a surface energy whose method isn't given above is from the DFT code.", "check_against_measurements": {"summary": "The work of adhesion was compared with published wetting, mostly read at second hand (Harding 1970, Ogino 1973, Li 1992, Gladkikh 2015, and others). Nearly all is of liquid drops, whose works were divided by 0.78, the median ratio of the liquids' measured tensions to the calculated surface energies. On 46 pairs, changes were 0.73 J/m² off, against 0.84 for predicting none, but changes of substrate alone were no better than predicting none, and Fe, Co and Ni on silica came out about 1 J/m² too low. So the least change is supported only for a change of metal. A single contact angle, fitted to all pairs, does better, at 0.60. Pairs that reacted in the laboratory were left out, though some are allowed here, such as Ti on MgO. The angle was not scored, and the height and the barrier are unchecked. Three pairs that were found later, on Y₂O₃ and BaTiO₃, were missed by 0.4 to 0.6 J/m², and leave those figures nearly as they are. Only 16 of the listed crystals were compared, so the rest are unchecked, as are films of Sb, Bi and compounds.", "properties": {"work of adhesion": {"bar": "missed, with an error in a change of 0.73 J/m² where at most 0.45 was allowed, and 73% of signs right where 80% were needed", "least_change_taken_as_resolved": "0.8 J/m²"}}, "failed": {"a work of adhesion's change between two substrates": "an error in a change of 0.68 J/m², against a bar of 0.45 and 0.60 for predicting no change"}}, "work_of_adhesion_J_per_m2": 0.28, "work_to_part_J_per_m2": 0.28, "work_to_part_before_sides_relax_J_per_m2": 0.28, "work_to_part_by_PET_MAD_J_per_m2": 0.19, "given_back_as_sides_relax_J_per_m2": {"film": 0.0, "ceramic": 0.0}, "contact_angle_degrees": 113, "metal_surface_energy_J_per_m2": 0.47, "ceramic_surface_energy_mean_of_both_faces_J_per_m2": 0.81, "first_layer_above_highest_ceramic_atom_angstrom": 2.91, "first_layer_to_nearest_ceramic_atom": {"Pb–F": {"least_angstrom": 3.12, "mean_angstrom": 3.35, "film_atoms": 8, "film_atoms_near_the_least": 6, "near_means_within_angstrom": 0.35}, "Pb–Y": {"least_angstrom": 4.2, "mean_angstrom": 4.34, "film_atoms": 8, "film_atoms_near_the_least": 8, "near_means_within_angstrom": 0.35}}, "in_the_top_angstrom_of_a_cell_of_the_bare_face": "2 F", "area_angstrom2": 83.0, "film_principal_strains": [0.049, -0.0693], "angle_as_laid_between_film_shortest_in_plane_bond_and_face_shortest_repeat_degrees": 0.0, "k_mesh": [4, 2, 1], "electron_barrier_with_HSE06_edges_eV": 3.4, "ceramic_HSE06_gap_on_its_mesh_eV": 10.32, "barrier_range_over_the_middle_atoms_eV": 0.04, "barrier_definition": "The bulk's HSE06 conduction edge, lined up on the electrostatic potential at the slab's middle atoms, less the slab's r²SCAN+rVV10 Fermi level. The range is the span of those atoms' line-ups. That span is between single sites of a thin, relaxed slab, and isn't the mean's error. In 173 test designs the innermost atoms alone moved the mean by at most about 0.25 eV.", "crystals": ["YF₃ is indexed in Pnma, with a = 6.364 Å, b = 6.838 Å, c = 4.347 Å, as DFT relaxed it. It started from the Crystallography Open Database's entry 4124705, which PET-MAD relaxed first."], "structure_relaxed_by_PET_MAD": {"cell_angstrom": [[0.0, 6.364, 0.0], [-13.041, 0.0, 0.0], [0.0, 0.0, 35.634]], "elements": ["F", "F", "F", "F", "F", "F", "Y", "Y", "Y", "Y", "Y", "Y", "F", "F", "F", "F", "F", "F", "F", "F", "F", "F", "F", "F", "F", "F", "F", "F", "F", "F", "Y", "Y", "Y", "Y", "Y", "Y", "F", "F", "F", "F", "F", "F", "F", "F", "F", "F", "F", "F", "F", "F", "F", "F", "F", "F", "Y", "Y", "Y", "Y", "Y", "Y", "F", "F", "F", "F", "F", "F", "F", "F", "F", "F", "F", "F", "F", "F", "F", "F", "F", "F", "Y", "Y", "Y", "Y", "Y", "Y", "F", "F", "F", "F", "F", "F", "F", "F", "F", "F", "F", "F", "Pb", "Pb", "Pb", "Pb", "Pb", "Pb", "Pb", "Pb", "Pb", "Pb", "Pb", "Pb", "Pb", "Pb", "Pb", "Pb", "Pb", "Pb", "Pb", "Pb", "Pb", "Pb", "Pb", "Pb", "Pb", "Pb", "Pb", "Pb", "Pb", "Pb", "Pb", "Pb"], "positions_angstrom": [[-4.954, 1.011, 5.5], [-0.607, 1.011, 5.5], [-9.301, 1.011, 5.5], [-5.917, 4.194, 5.5], [-1.57, 4.194, 5.5], [-10.264, 4.194, 5.5], [-4.697, 5.563, 6.757], [-0.35, 5.563, 6.757], [-9.043, 5.563, 6.757], [-6.174, 2.38, 6.757], [-1.827, 2.38, 6.757], [-10.521, 2.38, 6.757], [-8.242, 3.318, 6.714], [-3.895, 3.318, 6.714], [-12.589, 3.318, 6.714], [-6.976, 0.136, 6.714], [-2.629, 0.136, 6.714], [-11.323, 0.136, 6.714], [-5.964, 4.236, 8.074], [-1.617, 4.236, 8.074], [-10.311, 4.236, 8.074], [-4.906, 1.054, 8.074], [-0.559, 1.054, 8.074], [-9.253, 1.054, 8.074], [-7.05, 2.139, 8.891], [-2.703, 2.139, 8.891], [-11.397, 2.139, 8.891], [-8.167, 5.321, 8.892], [-3.82, 5.321, 8.892], [-12.514, 5.321, 8.892], [-8.412, 0.831, 10.19], [-4.065, 0.831, 10.19], [-12.759, 0.831, 10.19], [-6.803, 4.013, 10.19], [-2.457, 4.013, 10.19], [-11.15, 4.013, 10.19], [-4.725, 3.042, 10.198], [-0.378, 3.042, 10.198], [-9.072, 3.042, 10.198], [-6.144, 6.225, 10.198], [-1.797, 6.225, 10.198], [-10.491, 6.225, 10.198], [-8.18, 5.308, 11.468], [-3.833, 5.308, 11.468], [-12.527, 5.308, 11.468], [-7.034, 2.126, 11.468], [-2.687, 2.126, 11.468], [-11.381, 2.126, 11.468], [-4.85, 1.044, 12.386], [-0.502, 1.044, 12.388], [-9.197, 1.044, 12.385], [-6.015, 4.225, 12.386], [-1.67, 4.224, 12.388], [-10.362, 4.224, 12.385], [-4.612, 5.506, 13.621], [-0.268, 5.506, 13.622], [-8.96, 5.506, 13.619], [-6.254, 2.323, 13.621], [-1.908, 2.324, 13.624], [-10.603, 2.323, 13.62], [-8.321, 3.298, 13.662], [-3.975, 3.296, 13.663], [-12.668, 3.298, 13.662], [-6.891, 0.114, 13.662], [-2.542, 0.113, 13.663], [-11.237, 0.112, 13.662], [-5.996, 4.204, 14.964], [-1.646, 4.2, 14.969], [-10.341, 4.202, 14.964], [-4.872, 1.02, 14.965], [-0.525, 1.021, 14.968], [-9.218, 1.024, 14.963], [-7.064, 2.111, 15.808], [-2.717, 2.107, 15.812], [-11.412, 2.108, 15.806], [-8.151, 5.295, 15.807], [-3.802, 5.29, 15.807], [-12.499, 5.291, 15.811], [-8.365, 0.799, 17.073], [-4.014, 0.792, 17.078], [-12.706, 0.794, 17.082], [-6.854, 3.981, 17.074], [-2.512, 3.974, 17.083], [-11.202, 3.976, 17.074], [-4.797, 3.036, 17.173], [-0.445, 3.032, 17.187], [-9.134, 3.042, 17.174], [-6.08, 6.218, 17.174], [-1.725, 6.212, 17.182], [-10.42, 6.218, 17.167], [-8.088, 5.35, 18.41], [-3.743, 5.342, 18.403], [-12.414, 5.347, 18.416], [-7.133, 2.166, 18.411], [-2.798, 2.161, 18.415], [-11.462, 2.159, 18.401], [-2.053, 10.877, 21.403], [-0.444, 7.69, 21.41], [-5.311, 10.879, 21.365], [-3.697, 7.7, 21.36], [-8.574, 10.885, 21.301], [-6.959, 7.712, 21.303], [-11.842, 10.88, 21.338], [-10.224, 7.688, 21.32], [-2.074, 6.468, 24.158], [-0.432, 9.65, 24.156], [-5.342, 6.475, 24.125], [-3.705, 9.652, 24.144], [-8.594, 6.474, 24.105], [-6.961, 9.659, 24.121], [-11.842, 6.467, 24.136], [-10.209, 9.648, 24.106], [-2.07, 8.11, 27.274], [-0.44, 4.927, 27.274], [-5.33, 8.11, 27.274], [-3.7, 4.927, 27.274], [-8.59, 8.11, 27.274], [-6.96, 4.927, 27.274], [-11.85, 8.11, 27.274], [-10.22, 4.927, 27.274], [-2.07, 10.231, 30.134], [-0.44, 7.049, 30.134], [-5.33, 10.231, 30.134], [-3.7, 7.049, 30.134], [-8.59, 10.231, 30.134], [-6.96, 7.049, 30.134], [-11.85, 10.231, 30.134], [-10.22, 7.049, 30.134]]}, "structure_relaxed_by_DFT": {"cell_angstrom": [[0.0, 6.364, 0.0], [-13.041, 0.0, 0.0], [0.0, 0.0, 35.634]], "elements": ["F", "F", "F", "F", "F", "F", "Y", "Y", "Y", "Y", "Y", "Y", "F", "F", "F", "F", "F", "F", "F", "F", "F", "F", "F", "F", "F", "F", "F", "F", "F", "F", "Y", "Y", "Y", "Y", "Y", "Y", "F", "F", "F", "F", "F", "F", "F", "F", "F", "F", "F", "F", "F", "F", "F", "F", "F", "F", "Y", "Y", "Y", "Y", "Y", "Y", "F", "F", "F", "F", "F", "F", "F", "F", "F", "F", "F", "F", "F", "F", "F", "F", "F", "F", "Y", "Y", "Y", "Y", "Y", "Y", "F", "F", "F", "F", "F", "F", "F", "F", "F", "F", "F", "F", "Pb", "Pb", "Pb", "Pb", "Pb", "Pb", "Pb", "Pb", "Pb", "Pb", "Pb", "Pb", "Pb", "Pb", "Pb", "Pb", "Pb", "Pb", "Pb", "Pb", "Pb", "Pb", "Pb", "Pb", "Pb", "Pb", "Pb", "Pb", "Pb", "Pb", "Pb", "Pb"], "positions_angstrom": [[-4.954, 1.011, 5.5], [-0.607, 1.011, 5.5], [-9.301, 1.011, 5.5], [-5.917, 4.194, 5.5], [-1.57, 4.194, 5.5], [-10.264, 4.194, 5.5], [-4.697, 5.563, 6.757], [-0.35, 5.563, 6.757], [-9.043, 5.563, 6.757], [-6.174, 2.38, 6.757], [-1.827, 2.38, 6.757], [-10.521, 2.38, 6.757], [-8.242, 3.318, 6.714], [-3.895, 3.318, 6.714], [-12.589, 3.318, 6.714], [-6.976, 0.136, 6.714], [-2.629, 0.136, 6.714], [-11.323, 0.136, 6.714], [-5.964, 4.236, 8.074], [-1.617, 4.236, 8.074], [-10.311, 4.236, 8.074], [-4.906, 1.054, 8.074], [-0.559, 1.054, 8.074], [-9.253, 1.054, 8.074], [-7.05, 2.139, 8.891], [-2.703, 2.139, 8.891], [-11.397, 2.139, 8.891], [-8.167, 5.321, 8.892], [-3.82, 5.321, 8.892], [-12.514, 5.321, 8.892], [-8.412, 0.831, 10.19], [-4.065, 0.831, 10.19], [-12.759, 0.831, 10.19], [-6.803, 4.013, 10.19], [-2.457, 4.013, 10.19], [-11.15, 4.013, 10.19], [-4.725, 3.042, 10.198], [-0.378, 3.042, 10.198], [-9.072, 3.042, 10.198], [-6.144, 6.225, 10.198], [-1.797, 6.225, 10.198], [-10.491, 6.225, 10.198], [-8.18, 5.308, 11.468], [-3.833, 5.308, 11.468], [-12.527, 5.308, 11.468], [-7.034, 2.126, 11.468], [-2.687, 2.126, 11.468], [-11.381, 2.126, 11.468], [-4.856, 1.058, 12.333], [-0.509, 1.059, 12.334], [-9.203, 1.058, 12.333], [-6.012, 4.241, 12.334], [-1.665, 4.241, 12.334], [-10.358, 4.24, 12.333], [-4.627, 5.535, 13.608], [-0.282, 5.537, 13.609], [-8.975, 5.535, 13.607], [-6.239, 2.354, 13.608], [-1.892, 2.354, 13.609], [-10.588, 2.353, 13.607], [-8.317, 3.325, 13.6], [-3.971, 3.324, 13.6], [-12.664, 3.326, 13.601], [-6.898, 0.143, 13.601], [-2.55, 0.143, 13.601], [-11.243, 0.142, 13.6], [-5.991, 4.231, 14.906], [-1.643, 4.23, 14.908], [-10.338, 4.229, 14.905], [-4.877, 1.047, 14.905], [-0.531, 1.048, 14.908], [-9.223, 1.048, 14.905], [-7.077, 2.136, 15.722], [-2.73, 2.135, 15.721], [-11.423, 2.131, 15.722], [-8.138, 5.317, 15.722], [-3.791, 5.313, 15.721], [-12.484, 5.318, 15.722], [-8.363, 0.814, 17.033], [-4.011, 0.809, 17.034], [-12.708, 0.812, 17.042], [-6.851, 3.997, 17.036], [-2.508, 3.992, 17.042], [-11.203, 3.992, 17.032], [-4.791, 3.048, 17.081], [-0.443, 3.05, 17.081], [-9.137, 3.054, 17.081], [-6.078, 6.236, 17.08], [-1.731, 6.23, 17.081], [-10.423, 6.232, 17.082], [-8.104, 5.357, 18.283], [-3.766, 5.351, 18.281], [-12.453, 5.348, 18.281], [-7.111, 2.173, 18.282], [-2.759, 2.164, 18.28], [-11.45, 2.172, 18.283], [-2.051, 10.642, 21.206], [-0.45, 7.455, 21.194], [-5.334, 10.617, 21.166], [-3.712, 7.457, 21.223], [-8.605, 10.606, 21.175], [-6.947, 7.431, 21.194], [-11.842, 10.634, 21.222], [-10.204, 7.427, 21.16], [-2.06, 6.476, 23.962], [-0.444, 9.657, 23.968], [-5.33, 6.482, 23.975], [-3.705, 9.67, 23.947], [-8.595, 6.494, 23.956], [-6.954, 9.678, 23.948], [-11.844, 6.492, 23.944], [-10.212, 9.669, 23.971], [-2.067, 8.13, 26.951], [-0.437, 4.947, 26.951], [-5.327, 8.13, 26.951], [-3.697, 4.947, 26.951], [-8.587, 8.13, 26.951], [-6.957, 4.947, 26.951], [-11.848, 8.13, 26.951], [-10.217, 4.947, 26.951], [-2.067, 10.251, 29.811], [-0.437, 7.069, 29.811], [-5.327, 10.251, 29.811], [-3.697, 7.069, 29.811], [-8.587, 10.251, 29.811], [-6.957, 7.069, 29.811], [-11.848, 10.251, 29.811], [-10.218, 7.069, 29.811]]}, "run_times": ["search of a film's placings with PET-MAD (128 atoms): 64 s on 16 vCPUs (AMD EPYC).", "r²SCAN+rVV10 relaxation of a slab, 5 runs (32 to 128 atoms): 40 to 507 s each on 16 vCPUs (AMD EPYC, Intel Xeon).", "r²SCAN+rVV10 relaxation of a joined cell (128 atoms): 321 s on 16 vCPUs (AMD EPYC).", "r²SCAN+rVV10 relaxation of a bare slab, 2 runs (96 atoms): 72 to 243 s each on 16 vCPUs (AMD EPYC, Intel Xeon).", "r²SCAN+rVV10 relaxation of a bare film in the DFT code, 2 runs (32 atoms): 72 to 242 s each on 16 vCPUs (AMD EPYC, Intel Xeon).", "r²SCAN+rVV10 single point of a crystal (16 atoms): 6 s on 16 vCPUs (AMD EPYC).", "HSE06 single point of a crystal (16 atoms): 25 s on 16 vCPUs (Intel Xeon).", "r²SCAN+rVV10 single point of a joined cell (128 atoms): 74 s on 16 vCPUs (AMD EPYC)."]}